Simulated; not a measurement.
{"formula": "EuCm(PO4)2", "space_group": "I-4m2", "property": "effective masses", "method": {"name": "r²SCAN without spin–orbit coupling or phonons, as the bare bands' conductivity masses, averaged over each edge's carriers at 300 K", "program": "The DFT code and BoltzTraP2 26.3.1"}, "notes": ["A carrier's mass is the harmonic mean over directions.", "The distance to the next band is the least at one k-point, among the states within 0.1 eV of the edge.", "The masses are averaged over magnetic domains.", "A density-of-states mass is that of one band with both spins which would hold as many carriers.", "The moments are held in their order, which a real crystal may have lost at 300 K. Another order, even of nearly the same energy, can halve or double a heavy mass.", "Values are capped at 50 mₑ. A heavier mass is only rough, and the interpolation's noise can make it far too light.", "In reality an actinide's 5f bands are much changed by spin–orbit coupling and by correlation, which are left out, so the figures for any edge that is made of them are only a rough guide.", "The remaining notes are on the crystal's structure and ground state.", "Nearly all the compounds of Cm from which the hull is built are copies of like elements' compounds, so a missing competing phase is likelier than usual.", "r²SCAN puts Eu's filled 4f levels too high, which narrows the gap of a compound of divalent Eu or closes it, and its volume can be 5% too small. It also binds trivalent Eu too weakly, by about 0.6 eV for each Eu atom beyond its usual error, in our test against measurement.", "The ground state's two gaps alone don't show whether spin–orbit coupling has inverted the bands.", "Beside the open 4f shell of trivalent Ce, Eu or Yb, the gap in r²SCAN usually opens at the 4f levels, and was 4 to 8 times too narrow in our tests on five oxides.", "r²SCAN can choose the wrong magnetic order, or give one to a crystal that really has none."], "caution": "Some of these results are doubtful; see the notes after them.", "structure": {"cell": {"a": 7.058, "c": 6.169}, "sites": [["Eu", "2a", 0, 0, 0], ["Cm", "2c", 0, 0.5, 0.25], ["P", "2b", 0, 0, 0.5], ["P", "2d", 0, 0.5, 0.75], ["O", "8i", 0.1714, 0, 0.6551], ["O", "8i", 0.3275, 0, 0.0962]], "relaxed_in": "r²SCAN", "starting_structure": "a guess, made by putting other elements into another crystal's structure, with its cell estimated from like compounds, by learned potentials and a fit to DFT's volumes"}, "values": {"electron_mass_mₑ": "over 50", "electron_masses_by_direction_mₑ": {"in the ab plane": "over 50", "along c": "over 50"}, "electron_density_of_states_mass_mₑ": 19, "effective_density_of_conduction_states_at_300_K_per_cm3": 2e+21, "distance_to_the_next_conduction_band_of_its_spin_eV": 4.13, "distance_to_the_conduction_bottom_of_the_other_spin_eV": 0.22, "hole_mass_mₑ": 15, "hole_masses_by_direction_mₑ": {"in the ab plane": 34, "along c": 7.3}, "hole_density_of_states_mass_mₑ": 13, "effective_density_of_valence_states_at_300_K_per_cm3": 1.1e+21, "distance_to_the_next_valence_band_of_its_spin_eV": 0.0, "distance_to_the_valence_top_of_the_other_spin_eV": 0.5}, "ground_state": {"method": "r²SCAN", "program": "dft", "energy_above_hull_meV_per_atom": 7, "magnetic_order": "ferrimagnetic"}, "notes_on_the_results": {"notes": ["Spin–orbit coupling, which is left out, takes much of r²SCAN's gap, so the real masses may be far from these, and even several times lighter.", "Electrons: 110 mₑ in the ab plane and 3000 along c, with a harmonic mean of 160. Their density-of-states mass, that of one band with both spins which would hold as many carriers as all their valleys do, is 18.7 mₑ. At the edge's own wavevector, the next band of its spin lies 4.19 eV higher. Among the states within 0.1 eV of the edge, that vertical distance falls to about 4.13 eV. The other spin's edge lies about 0.22 eV higher.", "The gap of these bands, 0.10 eV, is well under HSE06's, 2.65, so their edges may be other states than the real ones, or have other shapes.", "The magnetic cell is twice as large as the crystal's primitive cell. That folds the bands, so the next band can be the same one, brought from another wavevector.", "The remaining notes are on the crystal's structure and ground state.", "Its Eu has a moment of about 6 μB, which marks it as trivalent, or nearly so. The real trivalent ion has no moment in its ground state, since its orbital moment, which is left out here, cancels its spin. r²SCAN also puts its one empty majority-spin 4f level at or just above the Fermi level, which closes any real gap or makes it far too narrow.", "A distortion to a lower symmetry shifts atoms by up to 0.02 Å, which is averaged out in the structure that is given."], "on_the_method": {"known_error": "We have no test on magnets or on bands as narrow as its electrons' and holes', whose masses depend strongly on the functional, and whose real carriers often hop as small polarons."}}, "run_times": {"this_property": ["r²SCAN single point with band energies, 6 runs (24 atoms, 128 k-points, spin-polarised): from 14 min (bands at 1 k-point) to 32 min (bands at 294 k-points) on 16 vCPUs (Intel Xeon), summing to 2.1 h.", "BoltzTraP2, band interpolation and Boltzmann transport (24 atoms, 15 bands, 369 irreducible k-points): 8 s on 4 vCPUs (AMD EPYC).", "Together these used 33 vCPU-hours."]}}